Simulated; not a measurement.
{"formula": "AcHgIO6", "space_group": "P312", "property": "Bader charges", "method": {"name": "r²SCAN, with Bader's analysis of the density", "program": "our DFT code", "known_error": "In our tests on over 100 crystals, our DFT code's and VASP's mean charges of an element differed by 0.01 e in the median, and by about 0.3 e at most, in perchlorates, where our DFT code's match a calculation with all the electrons."}, "notes": ["A Bader charge is not an oxidation state: in a salt it's usually smaller, and in an alloy it also counts how the atoms share the space.", "Our own script averages the atoms' charges, and gives any maximum of the density on a bond between two like atoms of a non-metal or metalloid to those atoms.", "The values leave out spin–orbit coupling.", "The remaining notes are on the crystal's structure and ground state.", "The gap in r²SCAN is typically 20 to 30% too narrow, by our tests."], "structure": {"cell": {"a": 5.644, "c": 5.122}, "sites": [["Hg", "1a", 0, 0, 0], ["Ac", "1d", "1/3", "2/3", 0.5], ["I", "1e", "2/3", "1/3", 0], ["O", "6l", 0.3943, 0.0591, 0.7873]], "relaxed_in": "r²SCAN", "starting_structure": "a calculated one from the Alexandria database"}, "values": {"mean_charges_e": {"Hg": 1.12, "Ac": 2.44, "I": 3.64, "O": -1.2}, "mean_basin_volumes_Å3": {"Hg": 19.1, "Ac": 23.6, "I": 8.4, "O": 15.0}}, "ground_state": {"method": "r²SCAN", "program": "our DFT code", "energy_above_hull_meV_per_atom": 0, "magnetic_order": "none"}, "run_times": {"this_property": ["Our DFT code, r²SCAN single point with Bader charges (9 atoms, 324 k-points): 38 s on 4 vCPUs (Intel Xeon)."]}}